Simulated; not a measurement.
{"formula": "CeHCl2", "space_group": "P6_3/mmc", "property": "a calculation that gave no result", "of": {"calculation": "an absorption spectrum", "settings": {"gap": "HSE06", "wavelength": 589, "thickness": 500}}, "method": {"name": "an absorption spectrum, for the crystal as relaxed in r²SCAN+rVV10", "program": "dft"}, "notes": ["The remaining notes are on the crystal's structure and ground state.", "r²SCAN leaves the 4f electron of trivalent Ce at the Fermi level, which can make an insulator a metal. A partly filled 4f shell has several states in r²SCAN, and a calculation can end in one that is up to 0.1 eV per atom above the lowest.", "r²SCAN+rVV10 can choose the wrong magnetic order, or give one to a crystal that really has none."], "caution": "The crystal's structure or ground state is in some doubt; see the notes after the results.", "structure": {"cell": {"a": 3.968, "c": 12.852}, "sites": [["Ce", "2b", 0, 0, 0.25], ["H", "2c", "1/3", "2/3", 0.25], ["Cl", "4f", "1/3", "2/3", 0.6121]], "relaxed_in": "r²SCAN+rVV10", "starting_structure": "a calculated one from the Open Quantum Materials Database"}, "ground_state": {"method": "r²SCAN+rVV10", "program": "dft", "energy_above_hull_meV_per_atom": 0, "magnetic_order": "antiferromagnetic", "kind_of_order_is_decided_in_this_method": false}, "notes_on_the_results": {"notes": ["The electrons settled in another state when the spectrum was calculated.", "The remaining notes are on the crystal's structure and ground state.", "The magnetic order is undecided, since the states that were compared may fill their orbitals differently.", "In its magnetic order, a distortion strains the crystal by up to 0.4% and shifts atoms by up to 0.01 Å, which is averaged out in the structure that is given.", "Beside the open 4f shell of trivalent Ce, the gap in r²SCAN+rVV10 usually opens at the 4f levels, and one of this size was typically a third of HSE06's in our tests."]}, "run_times": {"this_calculation": ["r²SCAN+rVV10 single point with independent-particle optics (16 atoms, 60 k-points, 1 k-point for the optics, 72 empty bands, spin-polarised): 46 s on 16 vCPUs (AMD EPYC)."]}}